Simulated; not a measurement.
{"formula": "AgCuZnF6", "space_group": "P-31c", "property": "effective masses", "method": {"name": "r²SCAN without spin–orbit coupling or phonons, as the bare bands' conductivity masses, averaged over each edge's carriers at 300 K", "program": "The DFT code and BoltzTraP2 26.3.1", "known_error": "We have no test on magnets or on bands as narrow as its electrons' and holes', whose masses depend strongly on the functional, and whose real carriers often hop as small polarons."}, "notes": ["A carrier's mass is the harmonic mean over directions.", "The distance to the next band is the least at one k-point, among the states within 0.1 eV of the edge.", "The moments are held in their order, which a real crystal may have lost at 300 K. Another order, even of nearly the same energy, can halve or double a heavy mass.", "Values are capped at 50 mₑ. A heavier mass is only rough, and the interpolation's noise can make it far too light.", "Coordinates of k are in the reciprocal axes of the conventional cell.", "The remaining notes are on the crystal's structure and ground state.", "r²SCAN can choose the wrong magnetic order, or give one to a crystal that really has none."], "caution": "Some of these results are doubtful; see the notes after them.", "values": {"electron_mass_mₑ": 13, "electron_masses_by_direction_mₑ": {"in the ab plane": 9.1, "along c": "over 50"}, "electron_density_of_states_mass_mₑ": 15, "effective_density_of_conduction_states_at_300_K_per_cm3": 1.5e+21, "conduction_bottom_at": "near k = (0.34, 0.33, 0.23)", "distance_to_the_next_conduction_band_of_its_spin_eV": 0.08, "hole_mass_mₑ": 3.4, "hole_masses_by_direction_mₑ": {"in the ab plane": 3.7, "along c": 3.0}, "hole_density_of_states_mass_mₑ": 4.8, "effective_density_of_valence_states_at_300_K_per_cm3": 2.6e+20, "valence_top_at": "near k = (0.34, 0.33, 0.23)", "distance_to_the_next_valence_band_of_its_spin_eV": 0.0}, "structure": {"cell": {"a": 5.212, "c": 9.855}, "sites": [["Ag", "2b", 0, 0, 0], ["Cu", "2c", "1/3", "2/3", 0.25], ["Zn", "2d", "2/3", "1/3", 0.25], ["F", "12i", 0.0158, 0.3693, 0.1423]], "relaxed_in": "r²SCAN", "starting_structure": "a calculated one from the Alexandria database"}, "ground_state": {"method": "r²SCAN", "program": "dft", "energy_above_hull_meV_per_atom": 17, "magnetic_order": "antiferromagnetic"}, "notes_on_the_results": {"notes": ["Electrons, whose edge lies at a point near k = (0.34, 0.33, 0.23): 9.07 mₑ in the ab plane and 210 along c, with a harmonic mean of 13.3. Their density-of-states mass, with all bands and valleys, is 15.1 mₑ. At the edge's own wavevector, the next band of its spin lies 0.21 eV higher. Among the states within 0.1 eV of the edge, that vertical distance falls to about 0.08 eV.", "The gap of these bands, 0.43 eV, is well under HSE06's, 1.22, but HSE06 can overstate the gaps of such compounds, so either may be the nearer.", "The real crystal may be a metal, without these band edges.", "The remaining notes are on the crystal's structure and ground state.", "Without a U, the gap in r²SCAN of a compound with moments on an open d shell can be several times too narrow."]}, "run_times": {"this_property": ["r²SCAN single point with band energies, 6 runs (18 atoms, 196 k-points, spin-polarised): from 18 s (bands at 2 k-points) to 64 s (bands at 320 k-points) on 16 vCPUs (AMD EPYC), summing to 3.6 min.", "BoltzTraP2, band interpolation and Boltzmann transport (18 atoms, 12 bands, 228 irreducible k-points): 8 s on 4 vCPUs (Intel Xeon).", "Together these used 58 vCPU-minutes."]}}